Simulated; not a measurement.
{"material": "amorphous Ca₀.₆Ga₀.₄O₁.₂ on monolayer MoS₂", "family": "amorphous insulators on monolayer channels", "design": {"channel": "MoS2", "host": "Ca", "guest": "Ga", "share": 0.4, "nitrogen": 0}, "what": "one periodic stack of amorphous Ca₀.₆Ga₀.₄O₁.₂ and monolayer MoS₂, with two interfaces", "formula": "Ca36Ga24Mo12H8O76S24", "method": "A stack is periodic, with one perfect trigonal prismatic sheet of 12 formula units between the two faces of a film of the insulator. The film was melted and quenched alone by the learned potential PET-MAD, with every mass set to 25 u, and four hydrogens on each face, which extra anions balance (two H₂O in an oxide). Restraints kept it within 21 Å, the anions apart, and each hydrogen on an anion near its face. That potential, with D3's dispersion, laid the sheet on the film and set the stack's height. Then r²SCAN+rVV10 relaxed its atoms for up to about eight steps at Γ, and r²SCAN at one other k-point lined up the sheet and the film's middle by the potentials at their atoms. The insulator's edges are medians over 6 cells of the glass alone, which PET-MAD quenched and r²SCAN relaxed. They are from PBE0 with 1/ε∞ of exact exchange, in one snapshot of PET-MAD's zero-point and 300 K vibrations. The sheet is cut from the 2H crystal, as r²SCAN+rVV10 relaxes that. Its edges are the free sheet's in HSE06, each moved as spin–orbit coupling moves r²SCAN's. The code is our DFT code, but for the crystal, the spin–orbit shifts and the glass's ε∞, which are VASP's.", "check_against_measurements": {"summary": "This method failed its check, against 20 barriers for holes by photoemission on MoS₂ and WS₂ of one or more layers. A change of insulator was 1.31 eV off (root mean square), where 0.5 was allowed and predicting no change gives 1.28. The values were 1.0 eV off, and the worst, one each of TiO₂ and ZnO, 2.5 eV. Three changes of channel on silica were 0.95 eV off, against 0.57. Six conduction edges by internal photoemission were from 0.4 eV too low to 1.4 eV too high. These figures are from before hydrogen was tethered to the anions in the melt. The channel's gap, which the barrier for electrons subtracts, is unchecked, as are the density, the permittivity and the bonds.", "properties": {}}, "caveats": ["The barriers rest on the dipoles of the film's faces, which the potential and the assumed amount of hydrogen set, and the standard errors leave that out. The potential feels no long-range field, and nothing keeps a film unpolarised. So a stack's barriers are for the film's middle, between faces whose own can differ by 2 eV. An insulator that is grown on a sheet may meet it quite differently, and its screening of the sheet's gap isn't included.", "A stack has a gap if r²SCAN gives it over 0.3 eV at its one k-point. The others are averaged in, and the mean is unsound if they are the majority.", "By our own rule, a cell is partly crystallised if its cations' strongest Bragg peak is over half a perfect crystal's. Glassy ones have 0.15 to 0.4 of it, and some lie between.", "The hybrid's gaps of these glasses can miss those of real films by about 2 eV either way. Silica's is 9.9 eV against a measured 8.9 (Afanas'ev and Stesmans, 2000).", "The quick quench leaves defects in some films, such as molecules of water, or silicon with under four anions."], "this_stack": {"electron_barrier_ev": 2.553, "hole_barrier_ev": 0.778, "r2scan_gap_at_one_k_point_ev": 1.005}, "mean_of_all_stacks": {"electron_barrier_ev": 2.631, "hole_barrier_ev": 0.701, "percent_with_a_gap": 100.0}, "partly_crystallised": false, "strongest_bragg_peak_of_the_cations": 0.226, "closest_pair_across_without_hydrogen": {"atoms": "S–O", "angstrom": 2.99}, "hydrogens_on_no_anion": 0, "oxygens_with_two_or_more_hydrogens": 0, "quench_ps": 15.6, "structure_from_learned_potential": {"lattice_angstrom": [[11.0, 0.0, 0.0], [-5.5, 9.526, 0.0], [0.0, 0.0, 26.526]], "sites_fractional": [["Mo", 0.1403, 0.6544, 0.0478], ["S", 0.8082, 0.3238, 0.9888], ["S", 0.8054, 0.3202, 0.1049], ["Mo", 0.3083, 0.9887, 0.047], ["S", 0.9727, 0.6537, 0.99], ["S", 0.9738, 0.6556, 0.1067], ["Mo", 0.142, 0.1566, 0.0474], ["S", 0.8039, 0.8198, 0.9897], ["S", 0.8056, 0.8217, 0.1055], ["Mo", 0.3056, 0.487, 0.0477], ["S", 0.976, 0.1561, 0.9885], ["S", 0.9744, 0.155, 0.106], ["Mo", 0.4725, 0.8209, 0.0469], ["S", 0.1405, 0.489, 0.9889], ["S", 0.1404, 0.4884, 0.1066], ["Mo", 0.4743, 0.3222, 0.0477], ["S", 0.1411, 0.989, 0.989], ["S", 0.1419, 0.9898, 0.1053], ["Mo", 0.6387, 0.6525, 0.048], ["S", 0.3082, 0.3226, 0.9889], ["S", 0.3075, 0.3221, 0.1063], ["Mo", 0.8086, 0.9892, 0.0468], ["S", 0.4723, 0.6534, 0.9891], ["S", 0.4719, 0.6545, 0.1058], ["Mo", 0.6394, 0.1545, 0.0465], ["S", 0.3059, 0.8206, 0.9885], ["S", 0.3077, 0.8222, 0.106], ["Mo", 0.8061, 0.4887, 0.0482], ["S", 0.4741, 0.1564, 0.9887], ["S", 0.4741, 0.1549, 0.1057], ["Mo", 0.9734, 0.8214, 0.0476], ["S", 0.6415, 0.488, 0.9895], ["S", 0.6397, 0.4879, 0.107], ["Mo", 0.9751, 0.3221, 0.0473], ["S", 0.6404, 0.9877, 0.9879], ["S", 0.642, 0.9881, 0.1047], ["O", 0.0521, 0.1096, 0.7353], ["O", 0.9612, 0.5392, 0.7958], ["Ga", 0.3651, 0.3878, 0.6191], ["O", 0.5542, 0.4022, 0.4277], ["O", 0.6823, 0.7076, 0.4637], ["Ca", 0.1794, 0.9897, 0.5958], ["O", 0.5069, 0.8195, 0.4241], ["O", 0.3941, 0.1176, 0.3656], ["O", 0.5229, 0.789, 0.8395], ["O", 0.9671, 0.7365, 0.3723], ["Ca", 0.4953, 0.7688, 0.2166], ["Ca", 0.9932, 0.0966, 0.6571], ["Ca", 0.1079, 0.1393, 0.2566], ["Ca", 0.4941, 0.4006, 0.8173], ["Ca", 0.1352, 0.998, 0.8694], ["Ga", 0.3502, 0.6414, 0.8242], ["O", 0.9278, 0.804, 0.8877], ["Ca", 0.0906, 0.8328, 0.2937], ["O", 0.2264, 0.0163, 0.2364], ["Ga", 0.7995, 0.7932, 0.6189], ["O", 0.889, 0.3503, 0.2191], ["O", 0.6629, 0.342, 0.782], ["Ca", 0.4326, 0.0626, 0.2827], ["O", 0.8691, 0.4878, 0.4594], ["O", 0.799, 0.1587, 0.7441], ["O", 0.9611, 0.215, 0.2903], ["Ga", 0.4784, 0.1275, 0.5273], ["Ca", 0.4946, 0.0271, 0.4103], ["Ca", 0.2753, 0.8107, 0.6959], ["O", 0.5191, 0.3779, 0.6455], ["Ca", 0.595, 0.8259, 0.3366], ["Ga", 0.2129, 0.361, 0.8369], ["Ga", 0.2502, 0.1532, 0.3625], ["O", 0.3529, 0.4925, 0.79], ["O", 0.2304, 0.6105, 0.3842], ["Ga", 0.119, 0.7161, 0.812], ["O", 0.6287, 0.622, 0.3533], ["O", 0.9813, 0.3282, 0.4091], ["O", 0.094, 0.0193, 0.3284], ["Ga", 0.9758, 0.6784, 0.6576], ["Ca", 0.7108, 0.7486, 0.8555], ["O", 0.1659, 0.1664, 0.4208], ["Ca", 0.5467, 0.3428, 0.3447], ["Ca", 0.5924, 0.9536, 0.5631], ["O", 0.0848, 0.5354, 0.2949], ["O", 0.2554, 0.2278, 0.8502], ["Ga", 0.4781, 0.7202, 0.6378], ["O", 0.8139, 0.0975, 0.6043], ["O", 0.5273, 0.9973, 0.2148], ["Ca", 0.9025, 0.304, 0.486], ["Ca", 0.9756, 0.4189, 0.8662], ["O", 0.3359, 0.4468, 0.5608], ["O", 0.8492, 0.6962, 0.2714], ["Ca", 0.2272, 0.3473, 0.7236], ["O", 0.5076, 0.8526, 0.6846], ["O", 0.6949, 0.6154, 0.787], ["Ga", 0.9309, 0.1253, 0.7789], ["O", 0.9458, 0.9445, 0.584], ["Ca", 0.9888, 0.9356, 0.4021], ["O", 0.2419, 0.2094, 0.6455], ["O", 0.3899, 0.2842, 0.7436], ["Ga", 0.8023, 0.6361, 0.339], ["O", 0.5368, 0.0323, 0.787], ["O", 0.0582, 0.3313, 0.6546], ["O", 0.8362, 0.646, 0.6096], ["O", 0.7003, 0.8911, 0.262], ["Ca", 0.6139, 0.0964, 0.6739], ["Ca", 0.8482, 0.1525, 0.3622], ["Ga", 0.0588, 0.3856, 0.2569], ["O", 0.6182, 0.2049, 0.4761], ["Ca", 0.9616, 0.4233, 0.7166], ["O", 0.1975, 0.3698, 0.2264], ["Ca", 0.9245, 0.6156, 0.5304], ["O", 0.5549, 0.5338, 0.8863], ["O", 0.2655, 0.7129, 0.7806], ["O", 0.9332, 0.9377, 0.209], ["Ga", 0.6804, 0.3959, 0.4699], ["O", 0.0467, 0.3084, 0.8011], ["Ca", 0.5513, 0.5865, 0.5301], ["Ca", 0.4209, 0.4544, 0.2569], ["O", 0.1303, 0.8827, 0.7952], ["O", 0.6676, 0.4725, 0.5299], ["O", 0.7865, 0.3161, 0.6617], ["O", 0.0821, 0.8665, 0.6715], ["O", 0.6065, 0.6398, 0.2091], ["O", 0.3856, 0.5163, 0.4443], ["O", 0.3731, 0.0543, 0.87], ["O", 0.7532, 0.9938, 0.5026], ["O", 0.4256, 0.9444, 0.5043], ["O", 0.7625, 0.2068, 0.8586], ["Ga", 0.8977, 0.2908, 0.6167], ["O", 0.6251, 0.7543, 0.5921], ["O", 0.6262, 0.0613, 0.3334], ["Ca", 0.6917, 0.382, 0.6009], ["Ga", 0.7968, 0.5284, 0.776], ["Ca", 0.6219, 0.8898, 0.7608], ["O", 0.0954, 0.6082, 0.6626], ["O", 0.1303, 0.7898, 0.5584], ["Ga", 0.9023, 0.0617, 0.5478], ["O", 0.7804, 0.4597, 0.3329], ["Ca", 0.7572, 0.4594, 0.2463], ["Ca", 0.5495, 0.997, 0.8716], ["O", 0.3291, 0.1496, 0.537], ["Ca", 0.6243, 0.572, 0.7021], ["Ca", 0.193, 0.3797, 0.383], ["O", 0.4092, 0.6543, 0.2886], ["O", 0.9302, 0.4172, 0.5654], ["Ca", 0.2536, 0.2755, 0.4955], ["Ca", 0.9801, 0.5255, 0.3831], ["Ga", 0.3376, 0.6579, 0.4412], ["O", 0.3177, 0.323, 0.3288], ["Ca", 0.7436, 0.1076, 0.2533], ["O", 0.5393, 0.316, 0.2613], ["Ga", 0.3935, 0.2143, 0.6822], ["O", 0.0919, 0.68, 0.8808], ["O", 0.773, 0.8175, 0.6854], ["O", 0.7931, 0.9432, 0.3928], ["Ca", 0.1715, 0.5188, 0.5909], ["Ga", 0.7681, 0.7828, 0.2356], ["Ca", 0.951, 0.8662, 0.7435], ["O", 0.8306, 0.9457, 0.8028], ["O", 0.569, 0.1377, 0.5877], ["O", 0.2192, 0.5107, 0.8708], ["O", 0.3694, 0.7533, 0.5913], ["Ca", 0.3558, 0.073, 0.7802], ["O", 0.0413, 0.2243, 0.526], ["Ga", 0.2639, 0.6675, 0.3157], ["Ga", 0.5634, 0.5696, 0.4181], ["Ga", 0.2826, 0.7908, 0.5348], ["O", 0.2928, 0.8419, 0.3094], ["O", 0.397, 0.5393, 0.6643], ["O", 0.3944, 0.0535, 0.6911], ["O", 0.2309, 0.6335, 0.4969], ["Ga", 0.6876, 0.873, 0.4488], ["Ga", 0.7022, 0.2008, 0.7943], ["O", 0.8453, 0.5892, 0.7103], ["H", 0.5062, 0.0338, 0.1853], ["H", 0.9911, 0.9115, 0.19], ["H", 0.9044, 0.3546, 0.1832], ["H", 0.2517, 0.0135, 0.202], ["H", 0.9076, 0.774, 0.9222], ["H", 0.4015, 0.1354, 0.8911], ["H", 0.0255, 0.7127, 0.8881], ["H", 0.4857, 0.5133, 0.9118]]}, "structure_after_r2scan": {"lattice_angstrom": [[11.0, 0.0, 0.0], [-5.5, 9.526, 0.0], [0.0, 0.0, 26.526]], "sites_fractional": [["Mo", 0.0925, 0.607, 0.0493], ["S", 0.7581, 0.2741, 0.9909], ["S", 0.7577, 0.2724, 0.1084], ["Mo", 0.2606, 0.9399, 0.0499], ["S", 0.9242, 0.6051, 0.9909], ["S", 0.926, 0.608, 0.1086], ["Mo", 0.0933, 0.1084, 0.0501], ["S", 0.7561, 0.7716, 0.9906], ["S", 0.7593, 0.7733, 0.1082], ["Mo", 0.2583, 0.4399, 0.0496], ["S", 0.9274, 0.1078, 0.9903], ["S", 0.9254, 0.1075, 0.1086], ["Mo", 0.425, 0.7719, 0.0492], ["S", 0.0914, 0.4399, 0.9903], ["S", 0.0923, 0.4404, 0.1084], ["Mo", 0.426, 0.2744, 0.0506], ["S", 0.0961, 0.9433, 0.9912], ["S", 0.0927, 0.9398, 0.1079], ["Mo", 0.5917, 0.6062, 0.05], ["S", 0.2602, 0.2742, 0.9911], ["S", 0.2586, 0.2746, 0.1094], ["Mo", 0.7605, 0.9401, 0.0491], ["S", 0.425, 0.6052, 0.9907], ["S", 0.4248, 0.6058, 0.1088], ["Mo", 0.5923, 0.1064, 0.0497], ["S", 0.2594, 0.7734, 0.9904], ["S", 0.2595, 0.7724, 0.1088], ["Mo", 0.7577, 0.44, 0.0503], ["S", 0.4265, 0.1085, 0.9915], ["S", 0.4261, 0.1068, 0.1089], ["Mo", 0.9254, 0.7738, 0.049], ["S", 0.5917, 0.4392, 0.9913], ["S", 0.5924, 0.4415, 0.1099], ["Mo", 0.9253, 0.2735, 0.0494], ["S", 0.5923, 0.94, 0.9902], ["S", 0.5933, 0.9377, 0.1076], ["O", 0.0673, 0.1227, 0.7353], ["O", 0.9756, 0.5475, 0.7956], ["Ga", 0.3786, 0.3989, 0.6193], ["O", 0.5632, 0.4116, 0.4265], ["O", 0.6915, 0.7158, 0.4635], ["Ca", 0.1919, 0.0039, 0.5943], ["O", 0.5221, 0.8352, 0.4245], ["O", 0.4042, 0.1255, 0.3622], ["O", 0.5382, 0.7986, 0.8392], ["O", 0.9805, 0.7487, 0.3667], ["Ca", 0.4865, 0.7939, 0.2246], ["Ca", 0.0067, 0.1108, 0.657], ["Ca", 0.1181, 0.152, 0.256], ["Ca", 0.5098, 0.4109, 0.8175], ["Ca", 0.1452, 0.0066, 0.8682], ["Ga", 0.364, 0.6517, 0.8245], ["O", 0.9374, 0.8185, 0.8909], ["Ca", 0.0991, 0.8392, 0.2884], ["O", 0.2262, 0.0247, 0.2304], ["Ga", 0.8128, 0.8084, 0.6183], ["O", 0.8988, 0.3599, 0.2185], ["O", 0.6781, 0.353, 0.7822], ["Ca", 0.4367, 0.0802, 0.2783], ["O", 0.8799, 0.5016, 0.4587], ["O", 0.8191, 0.1746, 0.7447], ["O", 0.976, 0.2274, 0.2915], ["Ga", 0.49, 0.1396, 0.527], ["Ca", 0.5146, 0.0479, 0.4108], ["Ca", 0.2902, 0.8213, 0.6917], ["O", 0.5317, 0.3881, 0.6467], ["Ca", 0.6073, 0.8357, 0.3392], ["Ga", 0.2298, 0.3717, 0.8403], ["Ga", 0.2614, 0.1649, 0.3602], ["O", 0.3656, 0.5003, 0.7919], ["O", 0.2412, 0.641, 0.3842], ["Ga", 0.1312, 0.7247, 0.8127], ["O", 0.6402, 0.6335, 0.3524], ["O", 0.9988, 0.3459, 0.4086], ["O", 0.1093, 0.0266, 0.3253], ["Ga", 0.9895, 0.6917, 0.6563], ["Ca", 0.7252, 0.7594, 0.854], ["O", 0.1758, 0.1804, 0.4176], ["Ca", 0.5557, 0.3563, 0.3429], ["Ca", 0.6046, 0.9663, 0.5632], ["O", 0.0923, 0.5423, 0.2958], ["O", 0.2745, 0.2404, 0.8551], ["Ga", 0.4907, 0.7316, 0.6378], ["O", 0.826, 0.1104, 0.6039], ["O", 0.5504, 0.0311, 0.2132], ["Ca", 0.9176, 0.3202, 0.4854], ["Ca", 0.9897, 0.4277, 0.8655], ["O", 0.35, 0.4576, 0.5607], ["O", 0.8483, 0.7052, 0.2666], ["Ca", 0.2432, 0.357, 0.7249], ["O", 0.5235, 0.8651, 0.6847], ["O", 0.708, 0.6243, 0.7865], ["Ga", 0.947, 0.1363, 0.7797], ["O", 0.9593, 0.9591, 0.5837], ["Ca", 0.006, 0.9455, 0.4003], ["O", 0.2552, 0.2212, 0.6461], ["O", 0.3996, 0.2876, 0.7455], ["Ga", 0.8118, 0.6493, 0.3356], ["O", 0.5553, 0.0437, 0.7864], ["O", 0.0712, 0.3437, 0.6537], ["O", 0.8455, 0.6578, 0.6101], ["O", 0.7015, 0.9027, 0.2636], ["Ca", 0.6293, 0.1093, 0.6741], ["Ca", 0.867, 0.1628, 0.3647], ["Ga", 0.0681, 0.3957, 0.2565], ["O", 0.6315, 0.2179, 0.4761], ["Ca", 0.9761, 0.4373, 0.7147], ["O", 0.2042, 0.3815, 0.2233], ["Ca", 0.9341, 0.6248, 0.5312], ["O", 0.572, 0.547, 0.8878], ["O", 0.2801, 0.7252, 0.7816], ["O", 0.9309, 0.951, 0.2064], ["Ga", 0.6906, 0.4081, 0.4693], ["O", 0.0608, 0.3134, 0.8065], ["Ca", 0.5647, 0.599, 0.5306], ["Ca", 0.4295, 0.4699, 0.2543], ["O", 0.1403, 0.8904, 0.7958], ["O", 0.678, 0.4828, 0.5297], ["O", 0.7994, 0.3292, 0.6615], ["O", 0.0981, 0.8795, 0.6704], ["O", 0.599, 0.6654, 0.2043], ["O", 0.3934, 0.5291, 0.4398], ["O", 0.3814, 0.0552, 0.8701], ["O", 0.7661, 0.0066, 0.5024], ["O", 0.438, 0.956, 0.5049], ["O", 0.7746, 0.2182, 0.8598], ["Ga", 0.9103, 0.3036, 0.6161], ["O", 0.6372, 0.7667, 0.5921], ["O", 0.6433, 0.0758, 0.3358], ["Ca", 0.702, 0.3916, 0.6006], ["Ga", 0.812, 0.539, 0.7757], ["Ca", 0.6391, 0.9002, 0.7596], ["O", 0.1073, 0.6196, 0.6603], ["O", 0.1404, 0.8036, 0.5562], ["Ga", 0.9152, 0.0763, 0.5474], ["O", 0.7893, 0.4722, 0.3304], ["Ca", 0.7692, 0.4676, 0.2457], ["Ca", 0.5627, 0.0053, 0.8697], ["O", 0.3402, 0.1623, 0.5351], ["Ca", 0.6445, 0.587, 0.7005], ["Ca", 0.2086, 0.3998, 0.3792], ["O", 0.4175, 0.6561, 0.2936], ["O", 0.941, 0.4292, 0.5649], ["Ca", 0.2647, 0.289, 0.4932], ["Ca", 0.9874, 0.5368, 0.382], ["Ga", 0.3504, 0.6748, 0.4406], ["O", 0.3254, 0.3314, 0.325], ["Ca", 0.7554, 0.1222, 0.2575], ["O", 0.5488, 0.3314, 0.2585], ["Ga", 0.4059, 0.224, 0.683], ["O", 0.0976, 0.6872, 0.8818], ["O", 0.7889, 0.8322, 0.6852], ["O", 0.8089, 0.9509, 0.3932], ["Ca", 0.1846, 0.5274, 0.589], ["Ga", 0.7653, 0.7957, 0.233], ["Ca", 0.9685, 0.8789, 0.7423], ["O", 0.8462, 0.9559, 0.8028], ["O", 0.579, 0.1491, 0.5878], ["O", 0.2367, 0.5243, 0.8731], ["O", 0.3783, 0.7668, 0.5936], ["Ca", 0.3698, 0.0762, 0.7792], ["O", 0.0546, 0.2396, 0.5259], ["Ga", 0.2723, 0.6787, 0.3147], ["Ga", 0.5739, 0.5801, 0.4172], ["Ga", 0.2943, 0.8023, 0.5352], ["O", 0.308, 0.8439, 0.2875], ["O", 0.4122, 0.5512, 0.6645], ["O", 0.4091, 0.0638, 0.6913], ["O", 0.2488, 0.644, 0.4984], ["Ga", 0.7019, 0.8839, 0.4492], ["Ga", 0.7196, 0.2134, 0.7945], ["O", 0.8645, 0.6054, 0.7108], ["H", 0.5337, 0.0735, 0.1843], ["H", 0.9994, 0.9265, 0.1951], ["H", 0.914, 0.3577, 0.1829], ["H", 0.2585, 0.0187, 0.1973], ["H", 0.9115, 0.783, 0.9247], ["H", 0.4103, 0.1421, 0.8879], ["H", 0.0314, 0.7204, 0.8888], ["H", 0.4937, 0.5348, 0.9078]]}, "definitions": "The barrier for holes is the channel's valence edge less the insulator's, and that for electrons is the insulator's conduction edge less the channel's. By our own rule, the glass's valence edge passes over one filled level for every 20 anions, which in oxides usually puts it 0.2 to 0.7 eV under the highest, and with nitrogen can put it further. Its conduction edge passes over up to as many empty levels that are spread over fewer than ten atoms.", "run_times": ["r²SCAN and HSE06 on the channel in our DFT code, 2 runs (3 to 12 atoms): 8 to 30 s each on 16 vCPUs (AMD EPYC, Intel Xeon).", "melt, quench and vibrations of the glass with PET-MAD, 6 runs (121 atoms): 2,902 to 3,726 s each on 4 vCPUs (AMD EPYC).", "r²SCAN relaxation of the glass in our DFT code, 6 runs (121 atoms): 150 to 550 s each on 16 vCPUs (AMD EPYC, Intel Xeon).", "levels of the glass in our DFT code, once with HSE06 and twice with dielectric-dependent PBE0, 6 runs (121 atoms): 398 to 678 s each on 16 vCPUs (AMD EPYC, Intel Xeon).", "melt and quench of the film with PET-MAD, 16 runs (144 atoms): 1,840 to 4,546 s each on 4 vCPUs (AMD EPYC).", "relaxation of the sheet on the film with PET-MAD and D3, 16 runs (180 atoms): 439 to 1,030 s each on 4 vCPUs (AMD EPYC).", "r²SCAN+rVV10 relaxation of the stack in our DFT code, 16 runs (180 atoms): 79 to 200 s each on 16 vCPUs (AMD EPYC, Intel Xeon)."]}